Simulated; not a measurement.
{"material": "amorphous SiO₂/largely crystalline HfO₂ with an oxide layer of 50% Dy and 50% P", "family": "dipole layers between amorphous silica and largely crystalline hafnia", "design": {"dopant": "Dy", "codopant": "P", "share": 50}, "added_cations_1e14_per_cm2": {"Dy": 3.63, "P": 3.63}, "method": "Learned potentials made this structure. NEP89 quenched the two films, and PET-MAD relaxed them, and then, with every mass set to 25 u, melted the middle of the stack at 5000 K, held it at 3200 K for 4.5 ps, cooled it to 1400 K in 9 ps and then to 100 K, and relaxed it. r²SCAN in our DFT code at 500 eV (PAW, Γ point, dipole correction) then relaxed it for up to 12 steps, towards 0.12 eV/Å. Atoms tagged 0 stayed where the potentials put them, and those tagged 2 moved as one body. The undoped stacks' and crystalline oxides' values were calculated beforehand in our DFT code, with the same PAW files. A threshold shift is the vacuum step of a blank, which is the same stack with a layer of HfO₂, less this stack's. The learned potential is poor for open 4f shells, so it melted Y in place of Dy, and only the DFT relaxation tells the two apart. There Dy is trivalent, with its 4f electrons held in the core, so their levels are left out of the gap. In trials with P alone, no chain of bonds joined the silica to the hafnia in 3 of 16 cells. The shift of such a cell is that of two separate faces with the oxide between them, and not of a bonded gate stack.", "check_against_measurements": "This method missed its check: for six elements, differences between mean shifts were 0.32 V off, where 0.25 was allowed and predicting no change gives 0.44. That supports a large change's direction, and not its size. The other quantities are unchecked. Measured with Dy alone, in other stacks: about −0.25 V from a 1 nm cap, of which an unknown share reached the interface (Van Elshocht et al., Journal of Vacuum Science and Technology B 27, 209, 2009). No measured shift was compared for P.", "limits": "There is no silicon channel, gate metal or fixed charge, and the layer was put at the interface by hand. The potentials have no explicit long-range electrostatics. PET-MAD's energies favour large dipoles more than r²SCAN's do, so it probably exaggerates differences between layers. The slab's free faces can set its gap. The melt's height is fixed by an assumed volume for each oxide, which the added thickness mostly repeats.", "note": "This is one small glass. Its step scatters from glass to glass by 0.6 to 1.2 V, depending on the layer, so only the mean of many is a prediction. A state's shares are as our DFT code divides it among the atoms, and another division would give other shares.", "caution": "Some of these results are doubtful; see the notes after them.", "zero_of_the_shifts": "The blank only adds HfO₂ to HfO₂, which should shift nothing, yet its vacuum step lies 0.26 ± 0.05 V from that of the stack with no layer, for an unknown cause. So the zero of these shifts is unsure by about that much, and those from the blank were mostly more negative than the measured ones. This layer's mean shift is negative from the blank and positive from the stack with no layer, so the calculation doesn't show which way it moves a threshold.", "threshold_shift_of_all_cells_V": {"mean": -0.204, "standard_error": 0.08, "cells": 128, "mean_from_the_stack_with_no_layer": 0.061}, "r2SCAN": {"vacuum_step_hafnia_less_silica_eV": -1.711, "slab_gap_eV": 3.849, "highest_filled_state_shares": {"Si": 0.02, "O": 0.95, "Hf": 0.0, "Dy": 0.03, "P": 0.0}, "lowest_empty_state_shares": {"Si": 0.0, "O": 0.4, "Hf": 0.59, "Dy": 0.01, "P": 0.0}, "threshold_shift_V": -0.121, "largest_force_left_eV_per_angstrom": 0.112, "dopants": {"Dy": {"effective_coordination_number": 4.94, "oxygen_bond_angstrom": 2.255, "share_of_its_oxygens_on_Si": 0.37, "share_of_its_oxygens_on_Hf": 0.37}, "P": {"effective_coordination_number": 3.94, "oxygen_bond_angstrom": 1.539, "share_of_its_oxygens_on_Si": 0.12, "share_of_its_oxygens_on_Hf": 0.5}}, "Si_O_Si_bridges": 42, "oxygens_on_one_Si": 12, "O_O_bonds": 0}, "structure_from_the_learned_potentials": {"cell_angstrom": [10.5, 10.5, 30.0], "elements": "Si O O O O Si O Si O O O O O O O O Si O O O O Si Si O Si Si Si Si O O O O O O O O O Si O O O Si Si O O O Si O Si Si Si Si O O Si O O O O O O O Si Si O O Si Si O Si O O Hf O O O Hf O O Hf O Hf Hf Hf O O O Hf Hf Hf O O O O O O O O O O O Hf O Hf Hf O O O Hf Hf O Hf O Hf O O O O O Hf Hf O O O O O Hf O O O O Hf Hf O Hf O O O O O O O Hf Hf O O O Dy O O Dy P Dy O O O O O O O O P P O Dy O O P", "tags": "111110011001101000000000011101110111111111001001100110110110101100000001212111111121211212121212122122221121111111212222212221112212211122221222111111111111111111111111", "positions_angstrom": [[3.416, 9.347, 11.715], [7.219, 4.621, 11.99], [0.873, 1.169, 14.07], [2.745, 7.971, 11.157], [3.958, 10.289, 10.499], [8.188, 0.898, 6.889], [1.486, 5.811, 5.24], [7.621, 3.077, 12.39], [0.326, 6.999, 10.531], [5.612, 6.841, 7.237], [10.018, 4.666, 8.5], [0.306, 3.524, 11.5], [10.081, 5.894, 12.777], [2.063, 1.444, 7.86], [8.97, 9.359, 10.252], [3.98, 1.221, 5.912], [5.26, 0.381, 6.483], [0.76, 6.857, 7.556], [5.217, 0.581, 8.083], [10.128, 4.132, 5.993], [8.543, 2.496, 7.216], [6.962, 6.324, 8.036], [1.515, 7.2, 6.15], [6.756, 0.891, 6.077], [4.861, 9.972, 9.191], [1.893, 6.629, 10.823], [9.969, 2.243, 10.926], [2.383, 0.732, 14.044], [9.312, 0.175, 5.915], [2.01, 5.568, 12.04], [8.298, 6.939, 11.226], [4.608, 8.865, 12.74], [3.102, 7.544, 6.363], [1.069, 10.14, 10.133], [6.276, 2.26, 12.734], [3.47, 1.967, 14.204], [6.292, 9.435, 9.808], [0.72, 4.694, 12.595], [8.396, 2.609, 11.002], [0.01, 1.839, 9.413], [6.643, 5.671, 9.525], [4.473, 5.93, 20.166], [1.259, 4.335, 5.954], [4.125, 8.691, 8.498], [2.123, 5.774, 9.481], [7.865, 5.227, 7.17], [2.407, 1.551, 6.23], [10.222, 8.673, 12.275], [9.795, 7.144, 11.776], [0.943, 5.465, 8.377], [9.067, 4.085, 7.249], [7.778, 9.174, 9.192], [6.982, 7.364, 18.755], [0.387, 9.993, 7.78], [10.245, 9.865, 11.119], [2.568, 10.269, 12.73], [1.448, 0.438, 5.534], [10.036, 0.83, 11.776], [5.866, 6.79, 11.848], [7.754, 7.709, 8.468], [2.702, 10.428, 15.464], [8.077, 10.421, 8.234], [7.036, 5.926, 11.095], [5.686, 7.738, 13.107], [0.643, 8.482, 5.597], [5.111, 9.277, 6.158], [0.287, 9.986, 6.156], [4.492, 8.036, 7.041], [2.027, 2.975, 5.496], [0.948, 0.635, 8.781], [1.867, 4.512, 7.457], [7.007, 8.513, 13.724], [8.402, 9.703, 23.221], [7.021, 3.611, 18.609], [4.521, 9.696, 24.707], [10.147, 7.252, 16.282], [0.554, 8.821, 17.936], [6.465, 2.167, 16.616], [8.208, 9.333, 21.074], [1.219, 4.721, 20.863], [2.78, 9.39, 17.809], [6.611, 7.856, 20.589], [0.567, 0.941, 24.318], [3.855, 9.441, 19.581], [7.286, 0.954, 22.938], [0.618, 6.542, 20.674], [8.994, 5.207, 18.205], [5.818, 0.949, 24.332], [8.058, 4.577, 20.088], [3.159, 6.187, 23.227], [5.716, 9.794, 20.238], [1.712, 9.689, 24.745], [7.849, 2.764, 21.108], [4.521, 6.19, 24.709], [2.398, 2.731, 21.048], [1.713, 6.186, 24.746], [1.792, 4.25, 19.002], [6.966, 6.202, 24.759], [1.716, 2.688, 24.745], [4.443, 4.826, 19.015], [4.571, 4.446, 22.744], [0.569, 7.94, 24.322], [4.567, 0.944, 22.746], [0.568, 4.439, 24.321], [1.509, 0.897, 20.597], [9.42, 7.982, 18.666], [4.524, 2.698, 24.701], [5.126, 2.21, 20.18], [6.63, 1.179, 20.633], [9.866, 8.044, 20.656], [0.707, 1.742, 18.943], [1.972, 0.976, 17.287], [5.064, 6.922, 14.41], [0.048, 3.643, 18.047], [9.814, 0.953, 22.734], [2.812, 9.804, 21.156], [9.818, 7.948, 22.739], [4.571, 7.939, 22.749], [9.771, 9.703, 24.692], [5.818, 4.449, 24.334], [8.404, 6.202, 23.227], [0.847, 5.018, 16.554], [7.289, 7.951, 22.941], [6.967, 2.7, 24.754], [6.964, 9.7, 24.751], [0.889, 2.518, 16.458], [3.595, 3.063, 19.183], [8.383, 6.488, 21.003], [2.04, 0.939, 22.93], [9.772, 6.197, 24.7], [9.973, 3.912, 20.088], [8.402, 2.703, 23.223], [3.157, 9.69, 23.228], [3.133, 5.775, 21.083], [8.204, 6.88, 17.316], [4.748, 4.591, 15.328], [9.816, 4.451, 22.738], [2.045, 7.938, 22.937], [7.289, 4.456, 22.943], [2.041, 4.438, 22.932], [0.594, 9.554, 19.871], [9.774, 2.699, 24.694], [5.82, 7.946, 24.336], [3.157, 2.691, 23.223], [7.727, 0.22, 14.784], [4.594, 6.71, 16.754], [3.372, 2.519, 17.261], [2.574, 3.761, 15.397], [0.271, 10.362, 16.842], [8.569, 2.941, 13.702], [5.672, 1.667, 14.62], [7.015, 9.396, 15.063], [3.521, 8.397, 15.85], [5.972, 5.88, 20.835], [4.478, 7.54, 19.753], [3.007, 0.88, 19.217], [5.525, 9.757, 15.343], [1.708, 7.162, 17.556], [6.856, 5.887, 16.0], [1.106, 4.034, 13.967], [1.948, 6.824, 15.153], [5.359, 5.931, 15.697], [7.404, 2.372, 17.778], [7.403, 1.163, 18.756], [9.642, 1.675, 15.055], [8.856, 2.54, 17.228], [7.66, 8.581, 16.158], [1.016, 6.52, 16.321]]}, "structure_after_r2SCAN": {"cell_angstrom": [10.5, 10.5, 30.0], "elements": "Si O O O O Si O Si O O O O O O O O Si O O O O Si Si O Si Si Si Si O O O O O O O O O Si O O O Si Si O O O Si O Si Si Si Si O O Si O O O O O O O Si Si O O Si Si O Si O O Hf O O O Hf O O Hf O Hf Hf Hf O O O Hf Hf Hf O O O O O O O O O O O Hf O Hf Hf O O O Hf Hf O Hf O Hf O O O O O Hf Hf O O O O O Hf O O O O Hf Hf O Hf O O O O O O O Hf Hf O O O Dy O O Dy P Dy O O O O O O O O P P O Dy O O P", "tags": "111110011001101000000000011101110111111111001001100110110110101100000001212111111121211212121212122122221121111111212222212221112212211122221222111111111111111111111111", "positions_angstrom": [[3.319, 9.342, 11.622], [7.105, 4.615, 11.939], [0.734, 1.12, 13.939], [2.673, 7.941, 11.123], [3.905, 10.307, 10.453], [8.188, 0.898, 6.889], [1.486, 5.811, 5.24], [7.476, 3.041, 12.222], [0.243, 6.984, 10.521], [5.612, 6.841, 7.237], [10.018, 4.666, 8.5], [0.14, 3.563, 11.381], [9.947, 5.909, 12.751], [2.063, 1.444, 7.86], [8.961, 9.323, 10.228], [3.98, 1.221, 5.912], [5.26, 0.381, 6.483], [0.76, 6.857, 7.556], [5.217, 0.581, 8.083], [10.128, 4.132, 5.993], [8.543, 2.496, 7.216], [6.962, 6.324, 8.036], [1.515, 7.2, 6.15], [6.756, 0.891, 6.077], [4.861, 9.972, 9.191], [1.806, 6.603, 10.832], [9.84, 2.255, 10.821], [2.246, 0.732, 13.895], [9.312, 0.175, 5.915], [1.871, 5.538, 12.048], [8.192, 6.968, 11.226], [4.526, 8.907, 12.645], [3.102, 7.544, 6.363], [1.047, 10.16, 10.148], [6.134, 2.205, 12.527], [3.309, 1.985, 14.001], [6.282, 9.435, 9.816], [0.537, 4.678, 12.528], [8.261, 2.614, 10.822], [-0.034, 1.826, 9.353], [6.62, 5.654, 9.492], [4.197, 5.923, 19.925], [1.259, 4.335, 5.954], [4.125, 8.691, 8.498], [2.086, 5.754, 9.505], [7.865, 5.227, 7.17], [2.407, 1.551, 6.23], [10.17, 8.688, 12.261], [9.7, 7.171, 11.754], [0.943, 5.465, 8.377], [9.067, 4.085, 7.249], [7.761, 9.172, 9.18], [6.769, 7.312, 18.522], [0.387, 9.993, 7.78], [10.198, 9.882, 11.103], [2.435, 10.231, 12.622], [1.448, 0.438, 5.534], [9.895, 0.858, 11.697], [5.736, 6.778, 11.746], [7.754, 7.709, 8.468], [2.608, 10.459, 15.313], [8.077, 10.421, 8.234], [6.955, 5.929, 11.059], [5.552, 7.73, 12.997], [0.643, 8.482, 5.597], [5.111, 9.277, 6.158], [0.287, 9.986, 6.156], [4.492, 8.036, 7.041], [2.027, 2.975, 5.496], [0.948, 0.635, 8.781], [1.867, 4.512, 7.457], [6.894, 8.446, 13.626], [8.087, 9.688, 22.979], [6.79, 3.617, 18.361], [4.206, 9.681, 24.465], [9.994, 7.235, 16.062], [0.349, 8.782, 17.7], [6.247, 2.201, 16.347], [7.935, 9.316, 20.834], [0.94, 4.695, 20.637], [2.558, 9.363, 17.604], [6.343, 7.831, 20.336], [0.252, 0.927, 24.076], [3.613, 9.443, 19.368], [6.972, 0.939, 22.696], [0.326, 6.513, 20.488], [8.79, 5.184, 17.982], [5.503, 0.934, 24.09], [7.815, 4.566, 19.849], [2.844, 6.172, 22.985], [5.474, 9.787, 19.99], [1.397, 9.674, 24.504], [7.588, 2.752, 20.864], [4.206, 6.176, 24.467], [2.148, 2.711, 20.827], [1.398, 6.172, 24.504], [1.542, 4.224, 18.79], [6.651, 6.188, 24.518], [1.401, 2.673, 24.503], [4.176, 4.821, 18.771], [4.256, 4.432, 22.502], [0.254, 7.925, 24.081], [4.252, 0.929, 22.504], [0.253, 4.425, 24.08], [1.239, 0.881, 20.36], [9.216, 7.939, 18.44], [4.209, 2.684, 24.459], [4.901, 2.18, 19.919], [6.404, 1.152, 20.366], [9.604, 8.039, 20.419], [0.459, 1.718, 18.728], [1.769, 0.958, 17.079], [4.859, 6.93, 14.266], [-0.177, 3.625, 17.823], [9.499, 0.939, 22.492], [2.542, 9.785, 20.923], [9.503, 7.933, 22.497], [4.256, 7.924, 22.507], [9.456, 9.688, 24.45], [5.503, 4.434, 24.092], [8.089, 6.188, 22.985], [0.67, 4.999, 16.356], [6.974, 7.936, 22.699], [6.652, 2.686, 24.512], [6.649, 9.686, 24.509], [0.685, 2.499, 16.274], [3.354, 3.052, 18.969], [8.102, 6.473, 20.771], [1.725, 0.924, 22.688], [9.457, 6.183, 24.458], [9.717, 3.873, 19.862], [8.087, 2.689, 22.981], [2.842, 9.675, 22.986], [2.852, 5.76, 20.834], [8.017, 6.855, 17.102], [4.515, 4.636, 15.216], [9.501, 4.436, 22.496], [1.73, 7.923, 22.695], [6.974, 4.441, 22.701], [1.726, 4.424, 22.69], [0.337, 9.536, 19.637], [9.46, 2.684, 24.452], [5.505, 7.932, 24.094], [2.842, 2.676, 22.982], [7.546, 0.207, 14.593], [4.458, 6.774, 16.624], [3.157, 2.511, 17.056], [2.414, 3.739, 15.216], [0.084, 10.324, 16.616], [8.431, 2.868, 13.513], [5.5, 1.575, 14.395], [6.877, 9.375, 14.928], [3.309, 8.367, 15.659], [5.689, 5.867, 20.602], [4.216, 7.536, 19.538], [2.757, 0.868, 18.998], [5.386, 9.701, 15.22], [1.563, 7.144, 17.319], [6.669, 5.89, 15.792], [0.843, 3.931, 13.87], [1.792, 6.769, 14.933], [5.164, 5.956, 15.556], [7.17, 2.382, 17.523], [7.141, 1.16, 18.48], [9.476, 1.631, 14.884], [8.632, 2.531, 17.004], [7.566, 8.612, 16.028], [0.853, 6.488, 16.104]]}, "notes_on_the_results": {"known_limit": "Where our DFT code holds a lanthanide's 4f shell in the core, it uses pslibrary's PAW files with an added f projector. That projector was set by agreement with VASP, so a repeat in VASP isn't wholly independent. "}, "run_times": ["melt and quench of 2 cells with the learned potential PET-MAD, 64 runs (168 atoms): 2,572 to 6,268 s each on 4 vCPUs (AMD EPYC, Intel Xeon).", "r²SCAN relaxation in our DFT code, 128 runs (168 atoms): 143 to 1,090 s each on 16 vCPUs (AMD EPYC, Intel Xeon).", "HSE06 single point in our DFT code, 4 runs (168 atoms): 658 to 1,428 s each on 16 vCPUs (AMD EPYC, Intel Xeon)."]}